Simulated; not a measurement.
{"formula": "PuSb2", "space_group": "Cmce", "property": "a calculation that gave no result", "of": {"calculation": "a slab", "settings": {"faces": 3, "most_electrons": 2100, "hybrid_electrons": 1200, "states": true, "thickness": 12, "hybrid": false}, "face": "(1 1 1)", "cut": "2 of 2"}, "method": {"name": "a slab, for the crystal as relaxed in r²SCAN+rVV10", "program": "dft"}, "notes": ["The remaining notes are on the crystal's structure and ground state.", "A partly filled 5f shell has several states in r²SCAN, and a calculation can end in one that is up to 0.1 eV per atom above the lowest, with another gap and another ranking of the magnetic orders. In our tests, r²SCAN's volumes for metals with moments on plutonium ran from 6% too small to 10% too large.", "The ground state's moments on plutonium are the spins alone, without the orbital moments that spin–orbit coupling brings. The real moments on plutonium, and their order, may be quite different, and in many such metals they vanish.", "DFT can miss strong correlation in the 5f bands of plutonium, so the real states at the Fermi level may be quite different.", "r²SCAN+rVV10 can give a metal moments that are too large, or that the real one lacks, and can choose the wrong order."], "structure": {"cell": {"a": 6.202, "b": 6.107, "c": 17.607}, "sites": [["Pu", "8f", 0, 0.1389, 0.1087], ["Sb", "8e", 0.25, 0.3796, 0.25], ["Sb", "8f", 0, 0.1424, 0.4351]], "relaxed_in": "r²SCAN+rVV10", "starting_structure": "a calculated one from the Materials Project"}, "ground_state": {"method": "r²SCAN+rVV10", "program": "dft", "energy_above_hull_meV_per_atom": 0, "magnetic_order": "antiferromagnetic"}, "notes_on_the_results": {"notes": ["The slab of (1 1 1) gave no values. A run needed more time or memory than it was given."]}, "run_times": {"this_calculation": ["The learned potential PET-OMat, first guess at the structure, which DFT may not use (24 atoms): 9 s on 4 vCPUs (AMD EPYC).", "The learned potential PET-OMat, screening and relaxations of candidate slabs, 3 runs (at most 96 atoms): from 66 s (1 face) to 6.2 min (14 faces) on 16 vCPUs, summing to 8.4 min.", "r²SCAN+rVV10 relaxation in a fixed cell (24 atoms, 36 k-points, spin-polarised, cell with vacuum, 4 steps): 9.4 min on 16 vCPUs (Intel Xeon).", "r²SCAN+rVV10 single point, 2 runs (24 atoms, spin-polarised): 6.6 min (324 k-points) and 7.9 min (81 k-points, cell with vacuum) on 16 vCPUs (Intel Xeon).", "r²SCAN+rVV10 relaxation in a fixed cell, with its SCF unconverged, 8 runs (72 atoms, spin-polarised, cell with vacuum): from 32 min (15 k-points) to 2.3 h (10 k-points) on 32 vCPUs (Intel Xeon), summing to 9.5 h.", "r²SCAN+rVV10 relaxation in a fixed cell, out of memory, 4 runs (72 atoms, spin-polarised, cell with vacuum): from 7 s to 8 s (both of those: 10 k-points) on 32 vCPUs (Intel Xeon), summing to 31 s.", "Together these used 314 vCPU-hours."]}}